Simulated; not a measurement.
{"formula": "AlO(OH)", "space_group": "Pnma", "property": "relaxed structure and ground state", "method": {"name": "PBEsol", "program": "dft", "in_general": "The crystal is relaxed with density functional theory in a plane-wave PAW code, using PBEsol, a GGA functional, with spin. DFT starts from a learned potential's guess (PET-MAD or PET-OMat) where that lies near the starting structure, and from the starting structure too where the guess goes far. A few collinear magnetic orders are tried wherever a moment survives, and the relaxation keeps the starting symmetry unless such an order lowers it. All this is at 0 K, for perfectly ordered crystals, without zero-point energy, spin–orbit coupling, a Hubbard U or long-range dispersion forces."}, "structure": {"cell": {"a": 9.42, "b": 2.847, "c": 4.368}, "sites": [["Al", "4c", 0.1417, 0.25, 0.0512], ["O", "4c", 0.3042, 0.25, 0.8024], ["O", "4c", 0.444, 0.25, 0.3035], ["H", "4c", 0.4044, 0.25, 0.0836]], "relaxed_in": "PBEsol", "starting_structure": "a measured one from the Crystallography Open Database", "before_relaxation": {"space_group": "Pnma", "cell": {"a": 9.425, "b": 2.845, "c": 4.401}, "sites": [["Al", "4c", 0.1446, 0.25, 0.0448], ["O", "4c", 0.3012, 0.25, 0.7877], ["O", "4c", 0.4465, 0.25, 0.303], ["H", "4c", 0.4124, 0.25, 0.0905]]}}, "values": {"volume_Å3_per_atom": 7.32, "density_g_per_cm3": 3.4, "formation_energy_eV_per_atom": -2.391, "band_gap_eV": 5.87, "least_direct_gap_eV": 5.89, "magnetic_order": "none"}, "measured": ["Measured at an unlisted temperature: a = 9.425 Å, b = 2.845 Å and c = 4.401 Å (Hill, Physics and Chemistry of Minerals, 1979; COD 9005758). The relaxed volume is 0.7% smaller. In the measured cell, the relaxed fractional coordinates put every atom within 0.09 Å of its measured place."], "notes_on_the_results": {"notes": ["Relaxed AlO(OH): space group Pnma, 16 atoms in the primitive cell, 7.32 Å³ per atom, 3.40 g/cm³", "Neighbours: Al has 6 O at 1.87 to 1.97 Å [AlO₆ octahedron, angles 78 to 99°]. O1 has 1 H at 1.55 Å on another atom and 3 Al (2 at 1.87 and 1 at 1.88 Å). O2 has 1 H at 1.03 Å and 3 Al (2 at 1.96 and 1 at 1.97 Å). H has 1 O at 1.03 Å, and faces 1 O at 1.55 Å (O–H···O 164°). The shortest Al–Al distance is 2.85 Å.", "Formation energy: −2.391 eV per atom, from fcc Al (space group Fm-3m), O₂ molecules and H₂ molecules.", "Magnetism: no moments survive from a start with parallel spins.", "Band gap (PBEsol): 5.87 eV, indirect, from a point near k = (0, 0.05, 0.09) to Γ. At their nearest, the two edges' k-points lie 0.17 Å⁻¹ apart. The least direct gap is 5.89 eV, at Γ. Here k is in the reciprocal axes of the conventional cell."]}, "run_times": {"this_calculation": ["PBEsol single point, 2 runs (16 atoms): 5 s (80 k-points, spin-polarised) and 5 s (324 k-points) on 4 vCPUs (AMD EPYC).", "PBEsol relaxation (16 atoms, 80 k-points, 8 steps): 5 s on 4 vCPUs (AMD EPYC).", "PBEsol single point with band energies, 3 runs (16 atoms, 80 k-points): from 3 s (bands at 15 k-points) to 6 s (bands at 118 k-points) on 4 vCPUs (AMD EPYC), summing to 12 s.", "Together these used 1.8 vCPU-minutes."]}}